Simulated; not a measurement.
{"subject": "A step of wet etching: the Si–O bond of Si(CH₃)F₂–OSiH₃, attacked in water by HF with H₃O⁺, with 3 further water molecules", "context": "The cluster is a free molecule that stands for one site of a low-k organosilicate, with no lattice to hold it. The etchant is met in acidified HF. Clusters and etchants are crossed systematically, so this needn't be a workable etch, and one step's rate isn't a film's etch rate.", "cluster_smiles": "C[Si:1](F)(F)[O:2][SiH3]", "etchant_smiles": "[FH:3].[OH3+]", "numbered_atoms": "1 is the centre, 2 leaves it, and 3 or an atom like it attacks. Protons on N, O, S and halogens are free to move, so the names are of the starting forms.", "total_charge": 1, "method": {"search": "A learned potential (OrbMol-v2), with a correction for the solvent that we fitted to DFT, searched at random for the complexes, intermediates and saddles, with protons passing directly or by way of the other molecules. It kept only paths on which the named etchant breaks the named bond, though a water may bind the centre too, and which leave the cluster's other bonds whole. So an attack by another of the molecules, on another bond or on a capping group may be faster. Most of that search ran on a quicker network that we taught to copy the potential, which then refined the lowest. All structures are closed shells, so no path by way of radicals, or of the solid's own electrons and holes, was searched.", "structures_and_vibrations": "B3LYP-D4 in PySCF, in a C-PCM continuum of water with SMD's radii (but at least 2 Å for metals), then converged the lowest candidates, followed each saddle downhill to both its ends by relaxations in short steps, and gave the vibrations, by differences of its forces. Its basis is def2-SVP on H to F, and def2-TZVP on heavier atoms without the main groups' f functions, with diffuse functions on N, chalcogens and halogens. Every structure, vibration and energy here is from DFT or beyond. ", "energies": "Final energies are single points by PySCF, in the def2-TZVPD basis with density fitting, in SMD's continuum of water at 25 °C, with SMD18's radii for Br and I and at least 2 Å for each metal. Elements past Kr have def2's scalar-relativistic core potentials, and there is no other relativity, no spin–orbit coupling and no counterpoise correction. The second continuum is C-PCM, with 1.2 times the van der Waals radii (1.32 Å for H, and at least 2.4 Å for metals) and no surface tensions. The values in a vacuum are on the same structures. There most ions with two or more negative charges don't bind their last electrons, which only the basis holds in. CCSD(T) is a composite estimate of its basis limit in a vacuum, with ωB97M-V's solvation energy added: Hartree–Fock in quadruple zeta, MP2's correlation extrapolated from triple and quadruple zeta (both by PySCF), and Psi4's DLPNO-CCSD(T) less its local MP2 in triple zeta, with its normal cut-offs, but for a tight one on pairs and looser ones on triples. The bases are jun-cc-pV(n+d)Z for H, B to F and Al to Cl, cc-pwCVnZ for the d block, and aug-cc-pwCVnZ less its highest diffuse shell for the heavier p block, with core potentials from Cu on. The d block's outer cores and the heavier p block's d shells are correlated, and other cores are frozen. On 14 small reactions of ours, the local approximation was 0.014 eV (0.6% of their mean size) from canonical CCSD(T) on average, and at most 0.04 eV (3%), and bound every complex a little too weakly.", "charges_and_bond_orders": "Charges, Wiberg's bond orders (both in intrinsic atomic orbitals) and frontier levels are ωB97M-V's in SMD. Atoms are numbered by their lines in that point's own structure, and angles are in degrees.", "free_energies": "A free energy adds to each method's energy the zero-point and thermal terms of a rigid rotor and harmonic oscillator, with Grimme's free-rotor entropy for soft modes, at 1 mol/L. Each state is the lowest arrangement that was found for it, with no symmetry number or entropy of conformers, so values are for one bond. Changes of conformer and of hydrogen bonds, the moves of protons away from an intermediate's centre or within the reactants' and products' complexes, and a metal's uptake of water are all taken to be fast.", "barriers_and_rates": "The barrier is the largest rise in free energy along the path, from the separate reactants, their complex, or any intermediate that is reached before that rise's top. B3LYP-D4, with estimated thermal terms, judges which minima off the path are so reached. But where such a minimum seemed deep enough to raise the barrier, and its way in lay within about 30 kJ/mol of that top, ωB97M-V at 25 °C settles it for all methods. Every method's barrier is along the path that is lowest by ωB97M-V, which needn't be its own lowest. Rates are Eyring's, with no tunnelling or recrossing. The continuum is that of pure water at 25 °C at every temperature, which is a rough stand-in for a hot or concentrated bath, and its own entropy is counted in the energy. Bringing molecules together costs a gas's entropy here, so a barrier from the separate reactants probably grows too fast with temperature, by roughly 15 kJ/mol in 100 K, and these rates give no reliable activation energy."}, "known_errors": "These calculations missed their check against measurements, in every method. On 31 measured rates of molecules in water, ωB97M-V's barriers are 13 kJ/mol (17%) off on average, which is over a hundredfold in rate. It orders 49 of 53 clearly different pairs of molecules' rates rightly, but its differences are about as far off as the measured ones are large. Against 19 etch rates of Si, Ge and their compounds, each taken as one site's barrier, it's 27 kJ/mol (30%) off, and orders only 16 of 21 clear pairs rightly, so it doesn't predict selectivities. Its 22 activation energies are 30 kJ/mol (51%) too low on average. No molecule tested an oxidation, fluoride's attack on Si, or any bond of Si or Ge but Si–O, and nothing tested HfO₂, ZrO₂, a low-k film or any III–V compound but AlN. For Si–O bonds, ωB97M-V's barriers are 13 kJ/mol (19%) too high on average for four methylsiloxanes with H₃O⁺ and OH⁻, but 30 (30%) too low against six etch rates of silica. In our own tests, three new searches in place of the one, with an earlier and less thorough way of following them up, moved 102 barriers by 4 kJ/mol (6%) on average, 13 of them by over 10, and by at most 26. Converging and vibrating the structures again in a triple-zeta basis on every atom moved 21 smaller cases' barriers by 1.2 kJ/mol (1.4%) on average, and by at most 4. The forces leave out the grid's response. Adding it, on a finer grid, moved 34 structures' free energies by 0.3 kJ/mol on average (0.4% of a typical barrier), and by at most 3.", "separate_reactants": {"about": "The zero of every level is the cluster alone at 1 mol/L, and the etchant together with its waters at 1 mol/L, each in the continuum. That leaves out the coming together of HF and H₃O⁺ from a dilute bath, whose free energy is +21 kJ/mol by ωB97M-V at 1 mol/L, from three waters round each.", "cluster": {"centre": "Si2", "centre's_charge": 1.97, "centre's_neighbours": [{"atoms": "Si2–O5", "group": "O(Si), which leaves", "length_ang": 1.605, "bond_order": 0.78, "charge": -1.02, "hydrogen_bonds_accepted": 0}, {"atoms": "Si2–C1", "group": "CH₃", "length_ang": 1.823, "bond_order": 0.83, "charge": -0.95, "angle_from_the_leaving_atom": 114}, {"atoms": "Si2–F3", "group": "F", "length_ang": 1.613, "bond_order": 0.63, "charge": -0.58, "hydrogen_bonds_accepted": 0, "angle_from_the_leaving_atom": 108}, {"atoms": "Si2–F4", "group": "F", "length_ang": 1.613, "bond_order": 0.63, "charge": -0.58, "hydrogen_bonds_accepted": 0, "angle_from_the_leaving_atom": 108}], "highest_filled_eV": -11.465, "lowest_empty_eV": 0.799}, "etchant_with_its_waters": {"molecules": "HF + H₃O⁺ + 3 H₂O", "highest_filled_eV": -12.274, "imaginary_modes_counted_as_real_per_cm": ["30i"]}}, "mechanism": "associative: the centre takes a new group, and the bond breaks afterwards", "lowest_path_found": [{"point": "the reactants' complex", "molecules": "Si₂CH₆OF₂ + HF + H₃O⁺ + 3 H₂O", "free_energy_at_25_C_kJ_per_mol": {"ωB97M-V": 40.2, "PBE0-D3(BJ)": 36.7, "r²SCAN-D4": 37.3, "LC-ωPBE-D3(BJ)": 40.7, "ωB97M-V in C-PCM": 45.1}, "energy_without_thermal_terms_by_ωB97M-V_kJ_per_mol": -19.7, "centre": "Si2", "centre's_charge": 1.96, "centre's_neighbours": [{"atoms": "Si2–O5", "group": "O(Si), which leaves", "length_ang": 1.599, "bond_order": 0.79, "charge": -1.01, "hydrogen_bonds_accepted": 0}, {"atoms": "Si2–C1", "group": "CH₃", "length_ang": 1.821, "bond_order": 0.85, "charge": -0.95, "angle_from_the_leaving_atom": 117}, {"atoms": "Si2–F3", "group": "F", "length_ang": 1.621, "bond_order": 0.62, "charge": -0.56, "hydrogen_bonds_accepted": 1, "angle_from_the_leaving_atom": 107}, {"atoms": "Si2–F4", "group": "F", "length_ang": 1.618, "bond_order": 0.62, "charge": -0.56, "hydrogen_bonds_accepted": 1, "angle_from_the_leaving_atom": 107}]}, {"point": "saddle 1", "what": "Between the two ends of its descents, Si2–F7 forms and H18 moves from F7 to O8.", "unstable_mode_per_cm": "232i", "that_mode_mostly_changes": ["F7–H18", "Si2–F7", "O8–H18"], "free_energy_at_25_C_kJ_per_mol": {"ωB97M-V": 63.3, "PBE0-D3(BJ)": 70.6, "r²SCAN-D4": 63.9, "LC-ωPBE-D3(BJ)": 69.7, "ωB97M-V in C-PCM": 77.6}, "energy_without_thermal_terms_by_ωB97M-V_kJ_per_mol": -6.7, "centre": "Si2", "centre's_charge": 1.9, "centre's_neighbours": [{"atoms": "Si2–O5", "group": "O(Si), which leaves", "length_ang": 1.653, "bond_order": 0.7, "charge": -0.99, "hydrogen_bonds_accepted": 1}, {"atoms": "Si2–C1", "group": "CH₃", "length_ang": 1.838, "bond_order": 0.84, "charge": -0.93, "angle_from_the_leaving_atom": 122}, {"atoms": "Si2–F3", "group": "F", "length_ang": 1.663, "bond_order": 0.56, "charge": -0.6, "hydrogen_bonds_accepted": 1, "angle_from_the_leaving_atom": 97}, {"atoms": "Si2–F4", "group": "F", "length_ang": 1.618, "bond_order": 0.64, "charge": -0.58, "hydrogen_bonds_accepted": 0, "angle_from_the_leaving_atom": 113}, {"atoms": "Si2–F7", "group": "F", "length_ang": 2.185, "bond_order": 0.2, "charge": -0.58, "hydrogen_bonds_accepted": 1, "angle_from_the_leaving_atom": 82}], "other_changing_bonds": [{"atoms": "F7–H18", "length_ang": 1.187, "bond_order": 0.36}, {"atoms": "O8–H18", "length_ang": 1.165, "bond_order": 0.46}]}, {"point": "intermediate 1", "what": "an adduct", "molecules": "Si₂CH₆OF₃⁻ + 2 H₃O⁺ + 2 H₂O", "free_energy_at_25_C_kJ_per_mol": {"ωB97M-V": 58.3, "PBE0-D3(BJ)": 67.8, "r²SCAN-D4": 61.9, "LC-ωPBE-D3(BJ)": 66.3, "ωB97M-V in C-PCM": 84.2}, "energy_without_thermal_terms_by_ωB97M-V_kJ_per_mol": -18.8, "centre": "Si2", "centre's_charge": 1.9, "centre's_neighbours": [{"atoms": "Si2–O5", "group": "O(Si), which leaves", "length_ang": 1.697, "bond_order": 0.64, "charge": -0.98, "hydrogen_bonds_accepted": 1}, {"atoms": "Si2–C1", "group": "CH₃", "length_ang": 1.86, "bond_order": 0.79, "charge": -0.93, "angle_from_the_leaving_atom": 123}, {"atoms": "Si2–F3", "group": "F", "length_ang": 1.644, "bond_order": 0.61, "charge": -0.6, "hydrogen_bonds_accepted": 0, "angle_from_the_leaving_atom": 115}, {"atoms": "Si2–F4", "group": "F", "length_ang": 1.785, "bond_order": 0.42, "charge": -0.6, "hydrogen_bonds_accepted": 1, "angle_from_the_leaving_atom": 88}, {"atoms": "Si2–F7", "group": "F", "length_ang": 1.717, "bond_order": 0.49, "charge": -0.64, "hydrogen_bonds_accepted": 0, "angle_from_the_leaving_atom": 90}], "imaginary_modes_counted_as_real_per_cm": ["6i"]}, {"point": "saddle 2", "what": "Between the two ends of its descents, H20 moves from O8 to O5 and H21 moves from O9 to O10.", "unstable_mode_per_cm": "287i", "that_mode_mostly_changes": ["O10–H21", "O9–H21"], "free_energy_at_25_C_kJ_per_mol": {"ωB97M-V": 59.6, "PBE0-D3(BJ)": 63.3, "r²SCAN-D4": 54.8, "LC-ωPBE-D3(BJ)": 63.5, "ωB97M-V in C-PCM": 78.0}, "energy_without_thermal_terms_by_ωB97M-V_kJ_per_mol": -5.8, "centre": "Si2", "centre's_charge": 1.91, "centre's_neighbours": [{"atoms": "Si2–O5", "group": "O(Si), which leaves", "length_ang": 1.8, "bond_order": 0.5, "charge": -0.97, "hydrogen_bonds_accepted": 1}, {"atoms": "Si2–C1", "group": "CH₃", "length_ang": 1.856, "bond_order": 0.8, "charge": -0.93, "angle_from_the_leaving_atom": 93}, {"atoms": "Si2–F3", "group": "F", "length_ang": 1.652, "bond_order": 0.58, "charge": -0.59, "hydrogen_bonds_accepted": 1, "angle_from_the_leaving_atom": 89}, {"atoms": "Si2–F4", "group": "F", "length_ang": 1.755, "bond_order": 0.46, "charge": -0.6, "hydrogen_bonds_accepted": 1, "angle_from_the_leaving_atom": 172}, {"atoms": "Si2–F7", "group": "F", "length_ang": 1.643, "bond_order": 0.6, "charge": -0.58, "hydrogen_bonds_accepted": 0, "angle_from_the_leaving_atom": 89}], "other_changing_bonds": [{"atoms": "O5–H20", "length_ang": 1.401, "bond_order": 0.26}, {"atoms": "O8–H20", "length_ang": 1.079, "bond_order": 0.57}, {"atoms": "O9–H21", "length_ang": 1.17, "bond_order": 0.46}, {"atoms": "O10–H21", "length_ang": 1.252, "bond_order": 0.38}]}, {"point": "intermediate 2", "what": "an adduct", "molecules": "Si₂CH₇OF₃ + H₃O⁺ + 3 H₂O", "free_energy_at_25_C_kJ_per_mol": {"ωB97M-V": 46.6, "PBE0-D3(BJ)": 54.4, "r²SCAN-D4": 50.1, "LC-ωPBE-D3(BJ)": 52.7, "ωB97M-V in C-PCM": 54.8}, "energy_without_thermal_terms_by_ωB97M-V_kJ_per_mol": -18.5, "centre": "Si2", "centre's_charge": 1.93, "centre's_neighbours": [{"atoms": "Si2–O5", "group": "OH(Si), which leaves", "length_ang": 1.992, "bond_order": 0.34, "charge": -0.84, "hydrogen_bonds_accepted": 0}, {"atoms": "Si2–C1", "group": "CH₃", "length_ang": 1.844, "bond_order": 0.82, "charge": -0.94, "angle_from_the_leaving_atom": 89}, {"atoms": "Si2–F3", "group": "F", "length_ang": 1.629, "bond_order": 0.61, "charge": -0.58, "hydrogen_bonds_accepted": 0, "angle_from_the_leaving_atom": 83}, {"atoms": "Si2–F4", "group": "F", "length_ang": 1.623, "bond_order": 0.62, "charge": -0.58, "hydrogen_bonds_accepted": 0, "angle_from_the_leaving_atom": 84}, {"atoms": "Si2–F7", "group": "F", "length_ang": 1.687, "bond_order": 0.53, "charge": -0.6, "hydrogen_bonds_accepted": 1, "angle_from_the_leaving_atom": 171}]}, {"point": "saddle 3", "what": "Between the two ends of its descents, Si2–O5 breaks.", "unstable_mode_per_cm": "86i", "that_mode_mostly_changes": ["Si2–O5"], "free_energy_at_25_C_kJ_per_mol": {"ωB97M-V": 53.7, "PBE0-D3(BJ)": 61.9, "r²SCAN-D4": 58.0, "LC-ωPBE-D3(BJ)": 63.1, "ωB97M-V in C-PCM": 63.1}, "energy_without_thermal_terms_by_ωB97M-V_kJ_per_mol": -16.4, "centre": "Si2", "centre's_charge": 1.95, "centre's_neighbours": [{"atoms": "Si2–O5", "group": "OH(Si), which leaves", "length_ang": 2.164, "bond_order": 0.25, "charge": -0.86, "hydrogen_bonds_accepted": 0}, {"atoms": "Si2–C1", "group": "CH₃", "length_ang": 1.837, "bond_order": 0.83, "charge": -0.93, "angle_from_the_leaving_atom": 86}, {"atoms": "Si2–F3", "group": "F", "length_ang": 1.625, "bond_order": 0.61, "charge": -0.57, "hydrogen_bonds_accepted": 1, "angle_from_the_leaving_atom": 82}, {"atoms": "Si2–F4", "group": "F", "length_ang": 1.62, "bond_order": 0.62, "charge": -0.57, "hydrogen_bonds_accepted": 0, "angle_from_the_leaving_atom": 80}, {"atoms": "Si2–F7", "group": "F", "length_ang": 1.649, "bond_order": 0.58, "charge": -0.61, "hydrogen_bonds_accepted": 0, "angle_from_the_leaving_atom": 172}]}, {"point": "the products' complex", "molecules": "SiCH₃F₃ + SiH₄O + H₃O⁺ + 3 H₂O", "free_energy_at_25_C_kJ_per_mol": {"ωB97M-V": 25.2, "PBE0-D3(BJ)": 29.9, "r²SCAN-D4": 28.3, "LC-ωPBE-D3(BJ)": 31.2, "ωB97M-V in C-PCM": 30.9}, "energy_without_thermal_terms_by_ωB97M-V_kJ_per_mol": -35.4, "centre": "Si2", "centre's_charge": 2.02, "centre's_neighbours": [{"atoms": "Si2–O5", "group": "OH(Si), which leaves", "length_ang": 3.311, "bond_order": 0, "charge": -0.87, "hydrogen_bonds_accepted": 1}, {"atoms": "Si2–C1", "group": "CH₃", "length_ang": 1.816, "bond_order": 0.85, "charge": -0.96}, {"atoms": "Si2–F3", "group": "F", "length_ang": 1.597, "bond_order": 0.66, "charge": -0.57, "hydrogen_bonds_accepted": 0}, {"atoms": "Si2–F4", "group": "F", "length_ang": 1.602, "bond_order": 0.65, "charge": -0.57, "hydrogen_bonds_accepted": 0}, {"atoms": "Si2–F7", "group": "F", "length_ang": 1.598, "bond_order": 0.65, "charge": -0.57, "hydrogen_bonds_accepted": 0}]}], "barrier": {"at_25_C_kJ_per_mol": {"ωB97M-V": 63.3, "PBE0-D3(BJ)": 70.6, "r²SCAN-D4": 63.9, "LC-ωPBE-D3(BJ)": 69.7, "ωB97M-V in C-PCM": 84.2}, "range_over_the_methods_kJ_per_mol": 20.9, "that_range_as_percent_of_ωB97M-V's_barrier": 33, "by_ωB97M-V_it_runs": "from the separate reactants to saddle 1", "its_parts_by_ωB97M-V_kJ_per_mol": {"energy_in_a_vacuum": -17.0, "the_continuum": 10.3, "zero_point_energy": 12.3, "thermal_enthalpy": -1.2, "minus_T_times_entropy": 58.8}, "the_same_rise_by_the_structures'_B3LYP-D4_kJ_per_mol": 69.9}, "rates": [{"celsius": 25, "barrier_by_ωB97M-V_kJ_per_mol": 63.3, "log10_of_the_rate_per_second_with_1_mol_per_L_of_etchant_with_its_parts_together": {"ωB97M-V": 1.7, "PBE0-D3(BJ)": 0.4, "r²SCAN-D4": 1.6, "LC-ωPBE-D3(BJ)": 0.6, "ωB97M-V in C-PCM": -2.0}}, {"celsius": 80, "barrier_by_ωB97M-V_kJ_per_mol": 74.2, "log10_of_the_rate_per_second_with_1_mol_per_L_of_etchant_with_its_parts_together": {"ωB97M-V": 1.9, "PBE0-D3(BJ)": 0.8, "r²SCAN-D4": 1.8, "LC-ωPBE-D3(BJ)": 0.9, "ωB97M-V in C-PCM": -1.1}}], "another_path": {"mechanism": "associative: the centre takes a new group, and the bond breaks afterwards", "points": ["the reactants' complex", "saddle 1", "intermediate 1", {"point": "saddle 4", "what": "Between the two ends of its descents, Si2–O5 breaks and H26 moves from O11 to O5.", "unstable_mode_per_cm": "416i", "that_mode_mostly_changes": ["O5–H26", "O11–H26"], "free_energy_at_25_C_kJ_per_mol": {"ωB97M-V": 66.8, "PBE0-D3(BJ)": 72.1, "r²SCAN-D4": 65.2, "LC-ωPBE-D3(BJ)": 71.4, "ωB97M-V in C-PCM": 87.3}, "energy_without_thermal_terms_by_ωB97M-V_kJ_per_mol": 0.5, "centre": "Si2", "centre's_charge": 1.92, "centre's_neighbours": [{"atoms": "Si2–O5", "group": "O(Si), which leaves", "length_ang": 1.984, "bond_order": 0.36, "charge": -0.92, "hydrogen_bonds_accepted": 2}, {"atoms": "Si2–C1", "group": "CH₃", "length_ang": 1.85, "bond_order": 0.81, "charge": -0.93, "angle_from_the_leaving_atom": 90}, {"atoms": "Si2–F3", "group": "F", "length_ang": 1.675, "bond_order": 0.55, "charge": -0.63, "hydrogen_bonds_accepted": 0, "angle_from_the_leaving_atom": 171}, {"atoms": "Si2–F4", "group": "F", "length_ang": 1.637, "bond_order": 0.6, "charge": -0.58, "hydrogen_bonds_accepted": 0, "angle_from_the_leaving_atom": 84}, {"atoms": "Si2–F7", "group": "F", "length_ang": 1.633, "bond_order": 0.6, "charge": -0.59, "hydrogen_bonds_accepted": 0, "angle_from_the_leaving_atom": 84}], "other_changing_bonds": [{"atoms": "O5–H26", "length_ang": 1.268, "bond_order": 0.36}, {"atoms": "O11–H26", "length_ang": 1.161, "bond_order": 0.47}], "other_imaginary_modes_counted_as_real_per_cm": ["28i"]}, "the products' complex"], "barrier_at_25_C_kJ_per_mol": {"ωB97M-V": 66.8, "PBE0-D3(BJ)": 72.1, "r²SCAN-D4": 65.2, "LC-ωPBE-D3(BJ)": 71.4, "ωB97M-V in C-PCM": 87.3}}, "net_reaction": {"about": "That bond's reaction with the neutral reagent, between separate molecules in the continuum with no explicit water, each at 1 mol/L but for water, which is pure. Against eight measured equilibria, ωB97M-V's net reactions are 28 kJ/mol (109%) too favourable for the four in which HF replaces a borate's OH, and 6 (47%) off on average for the rest. Against the NBS tables (Wagman et al., J. Phys. Chem. Ref. Data 11, Suppl. 2, 1982), ωB97M-V in SMD hydrates a lone HF 14 kJ/mol (43%) too weakly, and a water 4 kJ/mol (16%) too strongly, which by itself makes the side with HF too high.", "smiles": "C[Si](F)(F)O[SiH3] + F >> C[Si](F)(F)F + O[SiH3]", "free_energy_at_25_C_kJ_per_mol": {"ωB97M-V": -22.4, "PBE0-D3(BJ)": -21.0, "r²SCAN-D4": -25.9, "LC-ωPBE-D3(BJ)": -18.9, "CCSD(T)": -21.4, "ωB97M-V in C-PCM": -18.6}, "energy_without_thermal_terms_by_ωB97M-V_kJ_per_mol": -18.8}, "other_saddles_or_held_points": {"about": "These are the structures' own B3LYP-D4 energies, with no thermal terms, above the reactants' complex. None is on the paths above.", "list": [{"between": ["the reactants' complex", "intermediate 2"], "is_a_saddle": true, "energy_kJ_per_mol": 55.1, "changing_bonds_ang": ["Si–F 1.97", "O–H 1.89", "F–H 1.37", "O–H 1.06"]}]}, "starts_in_the_search": 9872, "series": ["Si–OSiH₃, with F or CH₃ on the centre, in which what changes is the number of CH₃ groups on the centre", "Si(CH₃)F₂–OSiH₃ with each etchant"], "structures_ang": {"the separate cluster": ["C -0.012 0.998 1.955", "Si -0.721 0.014 0.593", "F -1.211 -1.431 1.115", "F -2.076 0.685 0.035", "O 0.274 -0.210 -0.646", "Si 0.730 -0.794 -2.125", "H 0.265 2.000 1.593", "H 0.892 0.505 2.346", "H -0.739 1.106 2.775", "H -0.249 -0.353 -3.145", "H 2.070 -0.247 -2.428", "H 0.777 -2.272 -2.069"], "the reactants' complex": ["C 0.930 2.527 2.704", "Si 0.764 1.313 1.358", "F 1.726 0.033 1.609", "F 1.335 1.908 -0.034", "O -0.702 0.747 1.065", "Si -2.328 0.549 1.311", "F 2.474 -1.416 -2.031", "O -0.986 -2.319 -0.381", "O 1.136 0.458 -2.501", "O 1.453 -2.307 0.075", "O -1.353 -0.506 -2.400", "H 0.592 2.084 3.655", "H 1.978 2.848 2.814", "H 0.308 3.411 2.491", "H -2.981 0.463 -0.013", "H -2.841 1.719 2.060", "H -2.548 -0.690 2.085", "H 1.840 -0.504 -2.265", "H -1.298 -3.192 -0.666", "H -1.169 -1.703 -1.135", "H 0.398 -2.327 -0.115", "H 1.233 1.095 -1.767", "H 0.183 0.153 -2.480", "H 1.908 -1.973 -0.778", "H 1.617 -1.628 0.761", "H -1.631 -0.884 -3.251", "H -2.040 0.143 -2.173"], "saddle 1": ["C 0.835 1.714 -2.634", "Si 0.074 0.995 -1.124", "F -0.838 2.263 -0.552", "F -1.186 -0.011 -1.259", "O 0.949 0.745 0.256", "Si 2.523 0.257 0.563", "F 1.106 -0.823 -1.757", "O 0.380 -2.799 -0.710", "O -2.636 1.747 1.592", "O -0.810 0.130 2.231", "O -1.338 -2.241 1.283", "H 0.436 1.213 -3.529", "H 1.925 1.570 -2.627", "H 0.615 2.790 -2.702", "H 2.571 -1.206 0.761", "H 3.405 0.677 -0.546", "H 2.914 0.939 1.817", "H 0.725 -1.820 -1.239", "H -0.268 -2.592 0.026", "H -1.614 0.774 2.054", "H -0.087 -3.366 -1.347", "H -2.767 2.474 2.223", "H -2.199 2.148 0.815", "H -1.064 -0.803 1.916", "H -0.096 0.432 1.606", "H -1.310 -2.941 1.957", "H -2.243 -2.268 0.925"], "intermediate 1": ["C -3.052 0.020 1.547", "Si -1.903 -0.239 0.109", "F -1.609 -1.733 -0.512", "F -0.558 -0.558 1.237", "O -0.967 1.014 -0.549", "Si -1.483 2.233 -1.577", "F -3.099 0.012 -1.097", "O 1.549 -1.899 1.057", "O 1.848 -1.740 -1.547", "O 2.923 0.303 1.490", "O 1.605 0.758 -0.746", "H -4.063 0.317 1.239", "H -2.644 0.792 2.220", "H -3.123 -0.909 2.137", "H -0.366 3.206 -1.607", "H -2.697 2.883 -1.039", "H -1.721 1.725 -2.945", "H 0.607 0.864 -0.562", "H 1.699 -2.011 0.064", "H 2.199 -1.182 1.339", "H 0.642 -1.440 1.134", "H 2.677 -2.026 -1.967", "H 1.130 -2.098 -2.097", "H 2.689 0.795 2.295", "H 3.892 0.346 1.422", "H 1.721 -0.149 -1.175", "H 2.102 0.715 0.131"], "saddle 2": ["C 1.615 -0.538 0.342", "Si 0.871 0.536 -0.977", "F -0.743 0.459 -1.322", "F 1.104 -0.649 -2.250", "O 0.521 1.882 0.167", "Si 1.030 3.463 0.138", "F 1.774 1.571 -1.879", "O -1.026 1.234 1.993", "O -0.082 -2.939 -1.909", "O -0.969 -2.926 0.343", "O -2.320 -0.608 0.711", "H 0.918 -0.629 1.189", "H 2.521 -0.042 0.729", "H 1.885 -1.543 -0.008", "H 2.508 3.546 0.202", "H 0.545 4.163 -1.075", "H 0.450 4.106 1.341", "H -0.518 0.866 2.739", "H -1.598 0.485 1.607", "H -0.332 1.525 1.219", "H -0.515 -2.914 -0.823", "H 0.370 -2.070 -2.107", "H -2.214 -0.221 -0.179", "H -0.813 -3.035 -2.545", "H -1.477 -2.089 0.526", "H -0.227 -2.937 0.972", "H -3.276 -0.697 0.858"], "intermediate 2": ["C 0.901 0.632 -1.304", "Si 1.136 -0.941 -0.370", "F 2.626 -1.547 -0.110", "F -0.066 -1.559 0.527", "O 1.553 0.117 1.266", "Si 3.043 0.359 2.031", "F 0.853 -2.039 -1.619", "O -2.558 0.108 -1.695", "O -2.719 0.205 0.795", "O -0.561 1.396 2.065", "O -1.773 -2.180 -2.413", "H 0.199 1.292 -0.772", "H 0.528 0.453 -2.322", "H 1.864 1.164 -1.367", "H 2.799 1.403 3.050", "H 4.020 0.816 1.022", "H 3.480 -0.902 2.661", "H -1.873 -2.312 -3.370", "H -2.601 0.163 -0.639", "H -1.916 0.771 -2.007", "H 0.752 0.633 1.615", "H -3.511 0.696 1.064", "H -1.960 0.653 1.241", "H -0.502 2.344 1.857", "H -0.684 1.354 3.029", "H -0.812 -2.246 -2.235", "H -2.220 -0.833 -1.999"], "saddle 3": ["C -1.078 1.677 0.286", "Si -1.295 0.559 1.727", "F -1.339 -1.052 1.514", "F -0.832 0.999 3.215", "O 0.835 0.208 1.580", "Si 2.030 0.695 2.652", "F -2.908 0.703 2.034", "O 1.519 -0.974 -0.668", "O 0.816 0.618 -2.758", "O -1.442 -0.399 -2.676", "O -0.908 -2.273 -0.994", "H -0.561 1.157 -0.532", "H -2.048 2.047 -0.075", "H -0.453 2.535 0.579", "H 1.891 -0.042 3.927", "H 1.908 2.150 2.886", "H 3.330 0.380 2.017", "H 1.259 0.089 -2.047", "H 2.345 -1.482 -0.631", "H 0.798 -1.628 -0.814", "H -0.483 0.082 -2.760", "H -2.068 0.236 -2.282", "H 1.287 0.414 -3.582", "H -1.262 -2.103 -0.102", "H -1.317 -1.165 -2.008", "H 1.126 -0.246 0.729", "H -1.150 -3.186 -1.218"], "the products' complex": ["C -0.053 2.336 -1.277", "Si -0.139 0.757 -2.171", "F -1.088 -0.340 -1.503", "F -0.729 0.947 -3.649", "O 1.230 -0.199 0.688", "Si 2.696 0.518 1.009", "F 1.273 0.046 -2.400", "O 0.887 -2.683 -0.262", "O -1.611 -2.522 0.933", "O -2.800 1.484 0.789", "O -1.107 -0.180 1.797", "H -1.028 2.844 -1.336", "H 0.199 2.176 -0.220", "H 0.710 2.984 -1.737", "H 3.473 0.691 -0.241", "H 2.376 1.835 1.602", "H 3.482 -0.301 1.965", "H -0.750 -2.726 0.494", "H -1.752 0.489 1.369", "H 0.898 -2.746 -1.231", "H 1.502 -3.368 0.046", "H -2.391 2.329 0.540", "H -1.726 -3.200 1.617", "H -3.179 1.141 -0.037", "H 1.196 -1.122 0.315", "H -1.385 -1.132 1.501", "H -0.183 -0.055 1.397"], "saddle 4": ["C 0.635 -2.649 1.266", "Si 1.090 -0.860 1.388", "F 1.588 -0.831 2.987", "F 2.546 -0.305 0.886", "O 0.582 -0.590 -0.511", "Si 1.621 -0.938 -1.789", "F -0.073 0.248 1.680", "O -0.188 2.008 -0.780", "O -2.733 1.432 -0.954", "O 0.329 3.231 1.368", "O -1.764 -1.056 -0.924", "H -0.412 -2.749 0.940", "H 1.257 -3.154 0.511", "H 0.760 -3.167 2.226", "H 0.767 -1.229 -2.964", "H 2.455 -2.116 -1.464", "H 2.474 0.238 -2.066", "H 1.210 3.643 1.372", "H 0.034 2.547 0.085", "H -3.209 1.708 -1.755", "H -1.192 1.905 -0.851", "H -3.290 1.707 -0.206", "H 0.163 1.080 -0.650", "H -2.152 -1.596 -0.213", "H 0.371 2.531 2.042", "H -0.639 -0.868 -0.705", "H -2.231 -0.171 -0.918"]}, "run_times": ["search by a learned potential (OrbMol-v2) plus a model of solvation (27 atoms): 704 s on 32 vCPUs (AMD EPYC).", "convergence of saddles, with the descents to their ends, by B3LYP-D4 in C-PCM water, in PySCF, 5 runs (27 atoms): 499 to 746 s each on 8 vCPUs (AMD EPYC, Intel Xeon).", "relaxation of the lowest candidates by B3LYP-D4 in C-PCM water, in PySCF, 5 runs (27 atoms): 80 to 631 s each on 8 vCPUs (AMD EPYC).", "vibrations by B3LYP-D4 in C-PCM water, in PySCF, 8 runs (27 atoms): 600 to 1,472 s each on 16 vCPUs (AMD EPYC, Intel Xeon).", "def2-TZVPD single points in PySCF, in four functionals in SMD water, and in ωB97M-V also in C-PCM and a vacuum, 14 runs (2 to 27 atoms): 11 to 1,609 s each on 4 vCPUs (AMD EPYC, Intel Xeon).", "search by a learned potential (OrbMol-v2) plus a model of solvation, 2 runs (12 to 15 atoms): 91 to 392 s each on 16 vCPUs (AMD EPYC).", "relaxation of the lowest candidates by B3LYP-D4 in C-PCM water, in PySCF, 5 runs (2 to 15 atoms): 12 to 420 s each on 4 vCPUs (AMD EPYC, Intel Xeon).", "vibrations by B3LYP-D4 in C-PCM water, in PySCF, 5 runs (2 to 15 atoms): 7 to 311 s each on 4 vCPUs (AMD EPYC).", "search by a learned potential (OrbMol-v2) plus a model of solvation, 3 runs (2 to 8 atoms): 11 to 21 s each on 4 vCPUs (AMD EPYC)."]}